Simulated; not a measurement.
{"reaction": "[TiO(C₂H₄O₂)(H₂O)₄]²⁺ + C₂H₄O₂ ⇌ [TiO(C₂H₄O₂)₂(H₂O)₃]²⁺ + H₂O", "what": "Exchange of hydroxide, oxide or water for C₂H₄O₂, to give Ti(IV) with 2 × acetate, at a net charge of +2", "ligand": {"name": "acetate", "as_a_neutral_molecule": "C₂H₄O₂", "SMILES_without_its_movable_protons,_and_with_its_donors_numbered": "[O-:1]C(C)=[O:2]"}, "about": "An equilibrium in water at 25 °C and infinite dilution, of the sort that decides what wet etches, cleans and polishes dissolve and keep in solution. A complex here has one central atom, and is given in its lowest form found, with whatever number of bound waters that has. Ions and ligands are crossed to fill series, so many of these species would really precipitate, polymerise or react further, or form too slowly to be seen, and none of that is considered.", "series": ["Exchange of hydroxide, oxide or water for C₂H₄O₂, to give M(IV) with 2 × acetate, at a net charge of +2", "Exchange of hydroxide, oxide or water for L, with a charge of 0, to give Ti(IV) with 2 × L, at a net charge of +2", "Exchange of hydroxide, oxide or water for C₂H₄O₂, to give Ti(IV) with n × acetate, at a net charge of +2", "Exchange of hydroxide, oxide or water for C₂H₄O₂, to give Ti(IV) with 2 × acetate, at a net charge of q"], "method": {"solvent": "There are two models of the water, both inside a continuum. The fuller one gives each solute 12 explicit outer waters, beyond any that are bound to its centre. The other has no outer waters. The continuum has no hydrogen bonds, and hydrates small or highly charged ions too weakly, so without outer waters a reaction that neutralises charge is often too favourable by many powers of ten.", "structures": "The learned potential OrbMol-v2, with a cheap continuum and corrections from DFT, searched the number of bound waters, the donors, the protons' places, the shape and the conformation. The lowest forms were then relaxed in B3LYP-D4 by PySCF, in C-PCM water with SMD's radii, with def2-SVP on H to F, def2-TZVP on heavier atoms (less the main groups' f functions), and diffuse functions on N, chalcogens and halogens. They were ranked by their free energy in ωB97M-V, the main method, less 8 kJ/mol for each bound water, which is our estimate of its gain from outer waters. The lowest was given outer waters, as were any close second and any likely form with one or two more bound waters, which may last only among outer ones. The lowest of those was then taken, by that method and the potential's vibrations, or by DFT's own where those were in doubt. It's used in every method. The model with no outer waters uses the form from which that cluster was begun, which needn't be its own lowest. Except under its clusters, a species is described below as it is with no outer waters.", "outer_waters": "The learned potential searched about 250 arrangements of the outer waters on that form, and B3LYP-D4 relaxed the whole of the likeliest cluster in which the solute keeps its protons and ligands. Its vibrations are from one-sided differences of DFT's forces, less the potential's estimate of their anharmonic error. A solute X has the chemical potential of X(H₂O)₁₂, less that of (H₂O)₁₂ at a twelfth of the liquid's concentration. One minimum so stands for the liquid's many arrangements. Bound waters may come off as it relaxes, which leaves more than 12 outer ones, and those further ones are subtracted at water's own chemical potential. The solute's conformation isn't searched again among the waters, so it may keep an inner hydrogen bond that they would really open. A free ligand, or an ion with only water's ligands, usually has the mean of two or three independent searches. Any CCSD(T) value with outer waters is ωB97M-V's, plus what CCSD(T) changes in the reaction without them, in which each proton is for this counted as H₃O⁺ less H₂O. There is none if a species has another form among the waters.", "free_energies": "All methods share the terms for nuclear motion: a rigid rotor with B3LYP-D4's unscaled harmonic vibrations, from differences of its forces, with Grimme's free-rotor entropy for modes under about 100 cm⁻¹. Small imaginary wavenumbers, which waters' nearly free turns often give, count as real. The terms include the spin's multiplicity and the symmetry number, which for a complex and its clusters is that of its donors on the nearest ideal polyhedron, halved if it's chiral and its ligand isn't. A linear complex has the whole molecule's, if that is larger. Other forms, conformers and orbital degeneracy aren't counted. Solutes are at 1 mol/L, and water is the pure liquid.", "stand_ins": "So it searched again, with a closed-shell element standing in for the centre, for the outer waters of [TiO(C₂H₄O₂)(H₂O)₄]²⁺, and for the outer waters of [TiO(C₂H₄O₂)₂(H₂O)₃]²⁺. DFT relaxed both results with the real element, and the second was taken if it was clearly lower or a new form.", "energies": "Final energies are single points by PySCF, in the def2-TZVPD basis with density fitting, in SMD's continuum of water at 25 °C, with SMD18's radii for Br and I and at least 2 Å for each metal. Elements past Kr have def2's scalar-relativistic core potentials, and there is no other relativity, no spin–orbit coupling and no counterpoise correction. The second continuum is C-PCM, with 1.2 times the van der Waals radii (1.32 Å for H, and at least 2.4 Å for metals) and no surface tensions. The values in a vacuum are on the same structures. There most ions with two or more negative charges don't bind their last electrons, which only the basis holds in. CCSD(T) is a composite estimate of its basis limit in a vacuum, with ωB97M-V's solvation energy added: Hartree–Fock in quadruple zeta, MP2's correlation extrapolated from triple and quadruple zeta (both by PySCF), and Psi4's DLPNO-CCSD(T) less its local MP2 in triple zeta, with its normal cut-offs, but for a tight one on pairs and looser ones on triples. The bases are jun-cc-pV(n+d)Z for H, B to F and Al to Cl, cc-pwCVnZ for the d block, and aug-cc-pwCVnZ less its highest diffuse shell for the heavier p block, with core potentials from Cu on. The d block's outer cores and the heavier p block's d shells are correlated, and other cores are frozen. On 14 small reactions of ours, the local approximation was 0.014 eV (0.6% of their mean size) from canonical CCSD(T) on average, and at most 0.04 eV (3%), and bound every complex a little too weakly. The local approximation can err more for a metal's oxo ions than for other species. On seven such reactions it was within 0.04 eV of canonical CCSD(T) for four, and off by 1.0, 2.2 and 2.3 powers of ten for the rest, the last being for HMnO₄'s pKa with no outer waters, which it puts at −2.0 against the canonical −4.3 (about 50% off).", "water": "With outer waters, a water molecule's chemical potential is the step from (H₂O)₁₂ to (H₂O)₁₃, by the means of about 16 searches of each. Without them, it's that of one molecule in the continuum, at 55.34 mol/L.", "properties": "Charges, spins and Wiberg's bond orders are of ωB97M-V's orbitals in SMD, in intrinsic atomic orbitals that are built on the free atoms' Hartree–Fock orbitals. The frontier levels are that calculation's too, where the lowest empty one is often a diffuse state, and the dipole is about the centre of mass.", "tests": "Of 464 species that were searched again with twice the starts, 13 came out over 14 kJ/mol lower with outer waters, which is 2.5 powers of ten in a constant, and 13 as much higher. The largest fall was 25 kJ/mol. Of 925 searches of outer waters on ions that had several, 1 ended over 25 kJ/mol above their middle one, or the lower of two. Such a stray is left out, but wouldn't be noticed in a complex with a ligand, which nearly always has only one. In 189 reactions with no outer waters, ωB97M-V/def2-QZVPPD was 2.9 kJ/mol from the main method on average (4.2% of their free energies' mean size). In 189 reactions with no outer waters, ωB97M-V by Psi4 was 0.9 kJ/mol from the main method on average (1.3% of their free energies' mean size).", "runs": "The runs below include those on rival forms, whose warnings needn't apply to the forms that are used."}, "results": [{"model": "with 12 outer waters", "equation": "[TiO(C₂H₄O₂)(H₂O)₄]²⁺ + C₂H₄O₂ ⇌ [TiO(C₂H₄O₂)₂(H₂O)₃]²⁺ + H₂O", "known_error": "We found too few measured constants of this sort to check it. As a rough guide, this is the check of our binding constants. Against 553 binding constants that were measured, or follow from measured constants, ωB97M-V's values with 12 outer waters were 2.5 powers of ten off on average (50% of their mean size), with a mean error of +1.8.", "scatter": "Independent searches of one solute's outer waters scatter by about 6 kJ/mol, which here is a standard deviation of about 1.5 in the value.", "log₁₀ K of exchange": {"ωB97M-V": -1.9, "PBE0-D3(BJ)": -2.7, "r²SCAN-D4": -1.7}}, {"model": "with no outer waters", "equation": "[TiO(C₂H₄O₂)(H₂O)₄]²⁺ + C₂H₄O₂ ⇌ [TiO(C₂H₄O₂)₂(H₂O)₃]²⁺ + H₂O", "known_error": "We found too few measured constants of this sort to check it. As a rough guide, this is the check of our binding constants. Against 553 binding constants that were measured, or follow from measured constants, ωB97M-V's values with no outer waters were 9.3 powers of ten off on average (185% of their mean size), with a mean error of +9.3.", "log₁₀ K of exchange": {"ωB97M-V": -3.2, "PBE0-D3(BJ)": -2.3, "r²SCAN-D4": -2.2}, "in_another_continuum": {"ωB97M-V in C-PCM": -3.9}}], "free_energy's_parts_kJ_per_mol": {"ωB97M-V energy in a vacuum": -11.2, "ωB97M-V SMD solvation": 2.6, "B3LYP-D4 nuclear motion, with spin and symmetry": 26.8, "total with no outer waters": 18.2, "ωB97M-V change to the model with outer waters": -7.4, "total with 12 outer waters": 10.8}, "species": [{"species": "[TiO(C₂H₄O₂)(H₂O)₄]²⁺", "spin": "singlet", "coordination_number": 6, "shape": "distorted octahedral", "opposite_each_other": ["H₂O and H₂O", "H₂O and H₂O", "O and carboxyl O of C₂H₄O₂"], "bonds_to_the_centre": [{"donor": "carboxyl O of C₂H₄O₂", "B3LYP-D4_lengths_Å": [2.427], "ωB97M-V_bond_orders": [0.15]}, {"donor": "O", "B3LYP-D4_lengths_Å": [1.612], "ωB97M-V_bond_orders": [2.12]}, {"donor": "H₂O", "B3LYP-D4_lengths_Å": [2.051, 2.057, 2.062, 2.119], "ωB97M-V_bond_orders": [0.43, 0.42, 0.41, 0.34]}], "ωB97M-V_charges_e": {"Ti": 1.46, "C₂H₄O₂": 0.16, "H₂O, on average": 0.23, "O": -0.53}, "the_ligands'_movable_protons_are_on": {"carboxyl O": 1}, "most_positive_proton": {"on": "O", "ωB97M-V_charge_e": 0.46, "B3LYP-D4_bond_length_Å": 0.972}, "ωB97M-V_levels_eV": {"highest filled": -11.518, "lowest empty": -0.198}, "ωB97M-V_dipole_D": 8.17, "ωB97M-V_SMD_solvation_energy_kJ_per_mol": -889.6, "CCSD_T1_diagnostic": 0.0213, "B3LYP-D4_zero_point_energy_kJ_per_mol": 430.7, "symmetry_number": 4, "searched": {"relaxations by the learned potential": 528, "constitutions ranked by DFT": 70, "forms that DFT began to relax": 13}, "other_forms": [{"form": "[Ti(C₂H₄O₂)(OH)₂(H₂O)₃]²⁺", "spin": "singlet", "shape": "octahedral", "donors": {"carboxyl O of C₂H₄O₂": 1, "H₂O": 3, "OH": 2}, "the_ligands'_movable_protons_are_on": {"carboxyl O": 1}, "free_energy_above_it_with_no_outer_waters_kJ_per_mol": {"ωB97M-V": 10.9, "PBE0-D3(BJ)": 5.4, "r²SCAN-D4": -2.7, "LC-ωPBE-D3(BJ)": 16.2}}, {"form": "[TiO(C₂H₄O₂)(H₂O)₅]²⁺", "spin": "singlet", "shape": "pentagonal bipyramidal", "donors": {"carboxyl O of C₂H₄O₂": 1, "H₂O": 5, "O": 1}, "the_ligands'_movable_protons_are_on": {"carboxyl O": 1}, "free_energy_above_it_with_no_outer_waters_kJ_per_mol": {"ωB97M-V": 30.4, "PBE0-D3(BJ)": 34.5, "r²SCAN-D4": 24.9, "LC-ωPBE-D3(BJ)": 38.3}}], "forms_compared_with_outer_waters": {"about": "Each is from its own search, and as DFT left it. Their free energies are by ωB97M-V and the learned potential's vibrations, and are unsure by about 10 kJ/mol. ", "forms": [{"form": "[TiO(C₂H₄O₂)(H₂O)₄]²⁺", "spin": "singlet", "shape": "octahedral", "donors": {"carboxyl O of C₂H₄O₂": 1, "H₂O": 4, "O": 1}, "the_ligands'_movable_protons_are_on": {"carboxyl O": 1}, "free_energy_kJ_per_mol": 0}, {"form": "[Ti(C₂H₄O₂)(OH)₂(H₂O)₃]²⁺", "spin": "singlet", "shape": "octahedral", "donors": {"carboxyl O of C₂H₄O₂": 1, "H₂O": 3, "OH": 2}, "the_ligands'_movable_protons_are_on": {"carboxyl O": 1}, "free_energy_kJ_per_mol": 15}, {"form": "[TiO(C₂H₄O₂)(H₂O)₅]²⁺", "spin": "singlet", "shape": "pentagonal bipyramidal", "donors": {"carboxyl O of C₂H₄O₂": 1, "H₂O": 5, "O": 1}, "the_ligands'_movable_protons_are_on": {"carboxyl O": 1}, "free_energy_kJ_per_mol": 28}]}, "its_clusters_with_outer_waters": [{"hydrogen_bonds_given_to_the_outer_waters": 8, "hydrogen_bonds_taken_from_them": 3, "ωB97M-V_charge_on_them_e": 0.69, "B3LYP-D4_bonds_to_the_centre_Å": {"carboxyl O of C₂H₄O₂": [2.536], "O": [1.64], "H₂O": [2.032, 2.038, 2.04, 2.071]}, "ωB97M-V_chemical_potential_less_that_with_no_outer_waters_kJ_per_mol": -51.9}]}, {"species": "C₂H₄O₂", "spin": "singlet", "the_ligands'_movable_protons_are_on": {"carboxyl O": 1}, "most_positive_proton": {"on": "O", "ωB97M-V_charge_e": 0.427, "B3LYP-D4_bond_length_Å": 0.976}, "ωB97M-V_most_negative_donor's_charge_e": -0.61, "ωB97M-V_levels_eV": {"highest filled": -10.77, "lowest empty": 0.988}, "ωB97M-V_dipole_D": 2.73, "ωB97M-V_SMD_solvation_energy_kJ_per_mol": -27.4, "CCSD_T1_diagnostic": 0.0145, "B3LYP-D4_zero_point_energy_kJ_per_mol": 159.4, "symmetry_number": 1, "searched": {"relaxations by the learned potential": 132, "constitutions ranked by DFT": 1, "forms that DFT began to relax": 3}, "its_clusters_with_outer_waters": [{"hydrogen_bonds_given_to_the_outer_waters": 1, "hydrogen_bonds_taken_from_them": 2, "ωB97M-V_charge_on_them_e": 0.03, "ωB97M-V_chemical_potential_less_that_with_no_outer_waters_kJ_per_mol": 9.3}, {"hydrogen_bonds_given_to_the_outer_waters": 1, "hydrogen_bonds_taken_from_them": 3, "ωB97M-V_charge_on_them_e": -0.03, "ωB97M-V_chemical_potential_less_that_with_no_outer_waters_kJ_per_mol": 13.1}, {"hydrogen_bonds_given_to_the_outer_waters": 1, "hydrogen_bonds_taken_from_them": 2, "ωB97M-V_charge_on_them_e": 0.03, "ωB97M-V_chemical_potential_less_that_with_no_outer_waters_kJ_per_mol": 9.5}]}, {"species": "[TiO(C₂H₄O₂)₂(H₂O)₃]²⁺", "spin": "singlet", "coordination_number": 6, "shape": "distorted octahedral", "opposite_each_other": ["H₂O and O", "H₂O and carboxyl O of C₂H₄O₂", "H₂O and carboxyl O of C₂H₄O₂"], "bonds_to_the_centre": [{"donor": "carboxyl O of C₂H₄O₂", "B3LYP-D4_lengths_Å": [2.037, 2.054], "ωB97M-V_bond_orders": [0.43, 0.41]}, {"donor": "O", "B3LYP-D4_lengths_Å": [1.614], "ωB97M-V_bond_orders": [2.1]}, {"donor": "H₂O", "B3LYP-D4_lengths_Å": [2.065, 2.067, 2.544], "ωB97M-V_bond_orders": [0.4, 0.4, 0.11]}], "ωB97M-V_charges_e": {"Ti": 1.43, "C₂H₄O₂, on average": 0.23, "H₂O, on average": 0.21, "O": -0.54}, "the_ligands'_movable_protons_are_on": {"carboxyl O": 2}, "most_positive_proton": {"on": "O", "ωB97M-V_charge_e": 0.459, "B3LYP-D4_bond_length_Å": 0.972}, "ωB97M-V_levels_eV": {"highest filled": -11.769, "lowest empty": -0.449}, "ωB97M-V_dipole_D": 14.87, "ωB97M-V_SMD_solvation_energy_kJ_per_mol": -883.6, "CCSD_T1_diagnostic": 0.0207, "B3LYP-D4_zero_point_energy_kJ_per_mol": 535.6, "symmetry_number": 1, "searched": {"relaxations by the learned potential": 220, "constitutions ranked by DFT": 32, "forms that DFT began to relax": 9}, "other_forms": [{"form": "[Ti(C₂H₃O₂)(C₂H₄O₂)(OH)(H₂O)₃]²⁺", "spin": "singlet", "shape": "pentagonal bipyramidal", "donors": {"carboxyl O of C₂H₄O₂": 1, "carboxyl O of C₂H₃O₂": 2, "OH": 1, "H₂O": 3}, "the_ligands'_movable_protons_are_on": {"carboxyl O": 1}, "free_energy_above_it_with_no_outer_waters_kJ_per_mol": {"ωB97M-V": 7.3, "PBE0-D3(BJ)": 10.1, "r²SCAN-D4": -5.8, "LC-ωPBE-D3(BJ)": 17.3}}, {"form": "[Ti(C₂H₃O₂)(C₂H₄O₂)(OH)(H₂O)₃]²⁺", "spin": "singlet", "shape": "octahedral", "donors": {"carboxyl O of C₂H₃O₂": 1, "carboxyl O of C₂H₄O₂": 1, "H₂O": 3, "OH": 1}, "the_ligands'_movable_protons_are_on": {"carboxyl O": 1}, "free_energy_above_it_with_no_outer_waters_kJ_per_mol": {"ωB97M-V": 13.5, "PBE0-D3(BJ)": 8.9, "r²SCAN-D4": 0.5, "LC-ωPBE-D3(BJ)": 19.9}}], "B3LYP-D4_harmonic_wavenumbers_cm⁻¹": "60i 32 39 56 63 80 94 116 134 144 158 174 186 190 204 212 215 222 238 257 259 270 282 320 387 411 438 461 488 515 517 577 615 629 634 640 646 698 942 944 1014 1025 1028 1037 1047 1066 1230 1329 1346 1355 1395 1400 1403 1417 1423 1500 1568 1570 1599 1616 1691 2921 3046 3052 3128 3135 3187 3193 3699 3706 3726 3730 3807 3808 3808", "B3LYP-D4_atoms_Å": "Ti 0.000 0.000 0.000; O -0.563 -0.388 1.936; C -0.812 0.157 3.023; C -1.267 -0.614 4.211; O -0.645 1.456 3.114; H -2.133 -0.115 4.671; H -0.450 -0.614 4.952; H -1.511 -1.643 3.925; O -1.860 -0.672 -0.488; C -3.068 -0.340 -0.455; C -4.126 -1.305 -0.861; O -3.453 0.840 -0.088; H -3.953 -2.264 -0.349; H -5.128 -0.919 -0.644; H -4.020 -1.486 -1.943; O 1.508 1.217 0.721; O -1.268 2.168 0.401; O 0.917 -1.290 -0.315; O 0.118 0.875 -1.866; H -1.133 2.437 1.328; H 1.381 2.174 0.836; H -1.088 2.948 -0.149; H -0.151 1.794 -2.038; H -2.665 1.438 0.135; H 2.437 1.064 0.480; H 0.830 0.651 -2.489; H -0.866 1.808 3.997", "forms_compared_with_outer_waters": {"about": "Each is from its own search, and as DFT left it. Their free energies are by ωB97M-V and the learned potential's vibrations, and are unsure by about 10 kJ/mol. ", "forms": [{"form": "[TiO(C₂H₄O₂)₂(H₂O)₃]²⁺", "spin": "singlet", "shape": "octahedral", "donors": {"carboxyl O of C₂H₄O₂": 2, "H₂O": 3, "O": 1}, "the_ligands'_movable_protons_are_on": {"carboxyl O": 2}, "free_energy_kJ_per_mol": 0}, {"form": "[TiO(C₂H₄O₂)₂(H₂O)₄]²⁺", "spin": "singlet", "shape": "pentagonal bipyramidal", "donors": {"carboxyl O of C₂H₄O₂": 2, "H₂O": 4, "O": 1}, "the_ligands'_movable_protons_are_on": {"carboxyl O": 2}, "free_energy_kJ_per_mol": 24}, {"form": "[Ti(C₂H₃O₂)(C₂H₄O₂)(OH)(H₂O)₃]²⁺", "spin": "singlet", "shape": "pentagonal bipyramidal", "donors": {"carboxyl O of C₂H₄O₂": 1, "carboxyl O of C₂H₃O₂": 2, "OH": 1, "H₂O": 3}, "the_ligands'_movable_protons_are_on": {"carboxyl O": 1}, "free_energy_kJ_per_mol": 25}]}, "its_clusters_with_outer_waters": [{"hydrogen_bonds_given_to_the_outer_waters": 7, "hydrogen_bonds_taken_from_them": 2, "ωB97M-V_charge_on_them_e": 0.67, "B3LYP-D4_bonds_to_the_centre_Å": {"carboxyl O of C₂H₄O₂": [2.033, 2.076], "O": [1.641], "H₂O": [2.017, 2.034, 2.565]}, "ωB97M-V_chemical_potential_less_that_with_no_outer_waters_kJ_per_mol": -57.7}], "the_first_cluster's_B3LYP-D4_atoms_Å": "Ti 0.000 0.000 0.000; O -0.934 -0.311 1.779; C -1.196 0.381 2.801; C -2.046 -0.193 3.885; O -0.684 1.549 2.903; H -2.519 0.598 4.481; H -1.384 -0.780 4.544; H -2.796 -0.869 3.458; O -1.628 -0.860 -0.961; C -2.531 -0.529 -1.764; C -3.302 -1.563 -2.511; O -2.857 0.708 -1.965; H -2.650 -2.408 -2.765; H -4.095 -1.933 -1.838; H -3.772 -1.136 -3.405; O 1.317 1.254 0.873; O -1.698 1.921 -0.072; O 0.993 -1.304 -0.082; O 0.460 0.900 -1.765; H -2.419 1.835 0.612; H 1.130 2.185 1.197; H -1.442 2.876 -0.030; H 0.551 1.907 -1.780; H -2.367 1.326 -1.297; H 2.217 1.264 0.428; H 1.293 0.560 -2.208; H -0.988 2.183 3.702; O 3.146 3.866 -0.304; H 3.540 2.966 -0.274; H 3.863 4.468 -0.553; O -3.658 1.845 1.765; H -4.530 1.857 1.342; H -3.539 2.749 2.139; O 1.167 3.789 1.584; H 1.973 4.033 1.078; H 1.299 4.040 2.526; O 2.765 0.067 -2.745; H 2.740 -0.922 -2.657; H 3.015 0.264 -3.661; O 1.197 4.458 4.276; H 1.290 5.406 4.460; H 1.874 4.030 4.825; O 3.678 1.131 -0.334; H 3.905 0.307 0.158; H 3.451 0.819 -1.240; O -2.911 4.350 2.660; H -3.504 5.110 2.758; H -2.323 4.552 1.888; O 3.631 -1.262 1.023; H 4.125 -2.019 0.675; H 2.717 -1.382 0.688; O -1.188 4.512 0.552; H -0.275 4.368 0.917; H -1.120 5.243 -0.079; O -1.300 3.267 4.567; H -1.916 3.783 3.986; H -0.455 3.776 4.568; O 2.368 -2.536 -2.159; H 3.129 -3.025 -1.810; H 1.865 -2.244 -1.367; O 0.876 3.485 -1.857; H 1.059 3.744 -2.773; H 1.709 3.676 -1.362"}], "run_times": ["a search by a learned potential (OrbMol-v2, with a cheap continuum), with single points by B3LYP-D4 in C-PCM water in PySCF, 3 runs (3 to 25 atoms): 18 to 596 s each on 8 vCPUs (AMD EPYC).", "relaxation of the likeliest forms by B3LYP-D4 in C-PCM water, in PySCF, 2 runs (25 atoms): 658 to 786 s each on 8 vCPUs (AMD EPYC).", "a search by a learned potential (OrbMol-v2, with a cheap continuum), with single points and forces by B3LYP-D4 in C-PCM water in PySCF, 2 runs (25 atoms): 503 to 799 s each on 8 vCPUs (AMD EPYC, Intel Xeon).", "relaxation of the likeliest forms by B3LYP-D4 in C-PCM water, in PySCF, 2 runs (3 to 8 atoms): 17 to 38 s each on 4 vCPUs (AMD EPYC).", "vibrations by B3LYP-D4 in C-PCM water, in PySCF, 2 runs (3 to 8 atoms): 5 to 56 s each on 4 vCPUs (AMD EPYC).", "def2-TZVPD single points in PySCF, in four functionals in SMD water, and in ωB97M-V also in C-PCM and a vacuum, 11 runs (3 to 25 atoms): 11 to 1,516 s each on 4 vCPUs (AMD EPYC).", "vibrations by B3LYP-D4 in C-PCM water, in PySCF, 6 runs (22 to 27 atoms): 440 to 1,253 s each on 16 vCPUs (AMD EPYC, Intel Xeon).", "a search for forms with more bound waters by a learned potential (OrbMol-v2, with a cheap continuum), with single points by B3LYP-D4 in C-PCM water in PySCF, 2 runs (25 to 30 atoms): 89 to 103 s each on 8 vCPUs (AMD EPYC).", "a search of outer waters by a learned potential (OrbMol-v2, with a cheap continuum), 9 runs (44 to 66 atoms): 580 to 2,147 s each on 32 vCPUs (AMD EPYC, Intel Xeon).", "relaxation with outer waters by B3LYP-D4 in C-PCM water, in PySCF, 9 runs (44 to 61 atoms): 288 to 2,412 s each on 16 vCPUs (AMD EPYC, Intel Xeon).", "a search of outer waters by a learned potential (OrbMol-v2, with a cheap continuum), with a closed-shell stand-in for the centre, 6 runs (58 to 66 atoms): 1,353 to 3,498 s each on 32 vCPUs (AMD EPYC, Intel Xeon).", "def2-TZVPD single points in PySCF, in three functionals in SMD water, 6 runs (58 to 66 atoms): 843 to 1,547 s each on 32 vCPUs (AMD EPYC, Intel Xeon).", "vibrations with outer waters by B3LYP-D4 in C-PCM water, in PySCF, 9 runs (44 to 63 atoms): 1,165 to 5,334 s each on 32 vCPUs (AMD EPYC, Intel Xeon).", "def2-TZVPD single points in PySCF, in three functionals in SMD water, 3 runs (44 atoms): 1,020 to 1,484 s each on 8 vCPUs (AMD EPYC, Intel Xeon).", "a search by a learned potential (OrbMol-v2, with a cheap continuum), with single points and forces by B3LYP-D4 in C-PCM water in PySCF (30 atoms): 947 s on 16 vCPUs (AMD EPYC).", "relaxation of the likeliest forms by B3LYP-D4 in C-PCM water, in PySCF (30 atoms): 1,168 s on 16 vCPUs (Intel Xeon).", "def2-TZVPD single points in PySCF, in four functionals in SMD water, and in ωB97M-V also in C-PCM and a vacuum, 4 runs (27 to 30 atoms): 700 to 908 s each on 8 vCPUs (AMD EPYC).", "relaxation with outer waters by B3LYP-D4 in C-PCM water, in PySCF, 6 runs (63 to 66 atoms): 1,094 to 2,057 s each on 32 vCPUs (AMD EPYC, Intel Xeon)."]}